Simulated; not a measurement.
{"formula": "Rb8Ga5H15", "space_group": "Fd-3", "property": "band gap under pressure", "method": {"name": "r²SCAN, from cells of slightly less and more volume with the shape and atoms relaxed, at 0 K", "program": "dft", "known_error": "In our tests of r²SCAN on nine mostly stiff crystals without moments, the gap's dE/d ln V was on average 1.0 eV from the measured one and its dE/dP 7 meV per GPa, though a soft crystal's error per GPa can be many times that."}, "notes": ["The remaining notes are on the crystal's structure and ground state.", "The gap in r²SCAN is typically 20 to 30% too narrow, by our tests."], "caution": "Some of these results are doubtful; see the notes after them.", "values": {"gap_slope_with_pressure_meV_per_GPa": -69.3, "gap_slope_with_log_volume_eV": 0.9, "least_direct_gap_slope_with_log_volume_eV": 1.06, "hydrostatic_bulk_modulus_GPa": 13.0}, "structure": {"origin_choice": 2, "cell": {"a": 16.66}, "sites": [["Rb", "16c", 0, 0, 0], ["Rb", "48f", 0.4514, 0.125, 0.125], ["Ga", "8a", 0.125, 0.125, 0.125], ["Ga", "32e", 0.2101, 0.2101, 0.2101], ["H", "8b", 0.625, 0.625, 0.625], ["H", "16d", 0.5, 0.5, 0.5], ["H", "96g", 0.0286, 0.0688, 0.3031]], "relaxed_in": "r²SCAN", "starting_structure": "a measured one, of the deuterated compound, from the Crystallography Open Database"}, "ground_state": {"method": "r²SCAN", "program": "dft", "energy_above_hull_meV_per_atom": 9, "band_gap_eV": 3.24, "magnetic_order": "none"}, "notes_on_the_results": {"notes": ["With 2% less and more volume (steps of 0.02 in ln V), and the shape and atoms relaxed, the pressure changes by +0.27 and −0.25 GPa, which is a bulk modulus of 13.0 GPa.", "The r²SCAN gap changes by −20 meV when squeezed and by +16 meV when stretched, so dE/d ln V is 0.90 eV and dE/dP is −69.3 meV per GPa.", "The least direct gap changes by −24 meV when squeezed and by +18 meV when stretched, so its dE/d ln V is 1.06 eV and its dE/dP is −81.6 meV per GPa.", "A slope of under 1 eV in the volume is within the method's error, so even its sign is unsure."]}, "run_times": {"this_property": ["r²SCAN relaxation in a fixed cell, 3 runs (56 atoms, 4×4×4 k-mesh): from 16 s (1 step) to 40 s (5 steps) on 16 vCPUs (AMD EPYC), summing to 94 s.", "r²SCAN single point with band energies, 3 runs (56 atoms, 2×2×2 k-mesh, bands at 8 k-points): 10 to 12 s each on 16 vCPUs (AMD EPYC), summing to 34 s.", "Together these used 34 vCPU-minutes."]}}